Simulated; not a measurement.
{"formula": "Ba3Al2(HPO3)6", "space_group": "R-3", "property": "relaxed structure and formation energy", "method": {"name": "r²SCAN", "program": "dft", "known_error": "On oxides and halides in our tests, it missed measured formation enthalpies by 0.07 eV per atom and volumes by 1% on average. Its competing phases and elements may have used any of our builds. Put on one zero, their energies agreed within 0.13 meV per atom in nine of ten, but about one magnetic run in fifty ended in another state."}, "notes": ["A learned potential took the relaxation's first steps, and DFT finished it. No distortion of lower symmetry was looked for, except any that an order of spins or orbitals brings, so the crystal may be unstable against one.", "The hull is built from a list of measured and predicted phases of these elements, in the same method. Most of those were relaxed by a learned potential and then loosely by DFT, which in a few left the potential's cell as it was.", "A label such as Al1 counts that element's sites, in the structure's order.", "The formation energy is relative to bcc Ba, fcc Al, H₂ molecules, black P (measured enthalpies usually start from red P or else from white P, which lies higher) and O₂ molecules.", "Our list of phases has no other structure of this formula, so none was compared.", "The gap in r²SCAN is typically 20 to 30% too narrow, by our tests."], "values": {"formation_energy_eV_per_atom": -2.385, "energy_above_hull_meV_per_atom": 0, "cohesive_energy_eV_per_atom": 5.21, "band_gap_eV": 6.11, "gap_is_direct": false, "least_direct_gap_eV": 6.26, "density_g_per_cm3": 3.58, "volume_Å3_per_atom": 12.54, "magnetic_order": "none", "dimensions_of_bonding": 3, "is_polar": false, "nearest_neighbours_Å": {"H–P": 1.4, "P–O": 1.51, "Al–O": 1.87, "Ba–O": 2.72}, "neighbours": {"Ba": "10 O at 2.72 to 3.11 Å [1 more O at 3.44 Å]", "Al1 and Al2": "6 O at 1.87 to 1.95 Å [AlO₆ octahedron]", "H1 and H2": "1 P at 1.40 Å", "P1 and P2": "1 H at 1.40 Å and 3 O at 1.51 to 1.55 Å", "O1": "1 P at 1.51 Å and 2 Ba at 2.72 and 2.77 Å", "O2": "1 P at 1.55 Å, 1 Al at 1.95 Å (P–O–Al 141°) and 2 Ba at 2.86 and 2.97 Å", "O3": "1 P at 1.51 Å and 3 Ba (1 at 2.79, 1 at 2.98 and 1 at 3.11 Å)", "O4, O5 and O6": "1 P at 1.53 to 1.54 Å, 1 Al at 1.87 to 1.90 Å (P–O–Al 134 to 144°) and 1 Ba at 2.79 to 2.91 Å"}, "shortest_distances_of_other_pairs_Å": {"Ba–P": 3.41, "Ba–Al": 3.92}, "lowest_mixture_of_other_formulas": [{"formula": "Ba3Al2(PO4)4", "space_group": "P-1", "share_of_atoms": 0.306, "formation_energy_eV_per_atom": -3.02, "structure_is_from": "OQMD"}, {"formula": "Al2(HPO3)3", "space_group": "P6_3/m", "share_of_atoms": 0.278, "formation_energy_eV_per_atom": -2.233, "structure_is_from": "the Materials Project"}, {"formula": "Ba2P2O7", "space_group": "Pnma", "share_of_atoms": 0.269, "formation_energy_eV_per_atom": -3.018, "structure_is_from": "the Materials Project"}, {"formula": "PH3", "space_group": "Pnma", "share_of_atoms": 0.098, "formation_energy_eV_per_atom": -0.032, "structure_is_from": "our own calculations"}, {"formula": "H2", "share_of_atoms": 0.049}], "energy_above_that_mixture_meV_per_atom": -25}, "measured": ["Measured at an unlisted temperature: a = 15.623 Å and c = 12.468 Å (Wang et al., CrystEngComm, 2013; COD 7210710). The relaxed volume is 0.1% smaller. In the measured cell, the relaxed fractional coordinates put every atom but H within 0.05 Å of its measured place, and every H within 0.15 Å. A measured place of H is often rough, above all where it was found with X-rays, which hardly see H and put it too near the atom that it is bonded to.", "Measured: volume 12.55 Å³/atom (293 K, diffraction)."], "structure": {"cell": {"a": 15.614, "c": 12.468}, "sites": [["Ba", "18f", 0.0088, 0.2604, 0.9173], ["Al", "3a", 0, 0, 0], ["Al", "9e", 0.5, 0, 0], ["H", "18f", 0.0259, 0.8832, 0.5606], ["H", "18f", 0.0347, 0.9296, 0.7521], ["P", "18f", 0.0203, 0.1511, 0.1799], ["P", "18f", 0.05, 0.808, 0.5519], ["O", "18f", 0.0276, 0.5263, 0.2854], ["O", "18f", 0.0406, 0.2877, 0.4053], ["O", "18f", 0.0468, 0.8112, 0.8584], ["O", "18f", 0.058, 0.1152, 0.0853], ["O", "18f", 0.0614, 0.7942, 0.4322], ["O", "18f", 0.1109, 0.5568, 0.91]], "relaxed_in": "r²SCAN", "before_relaxation": {"source": "a measured one from the Crystallography Open Database", "space_group": "R-3", "cell": {"a": 15.623, "c": 12.468}, "sites": [["Ba", "18f", 0.0083, 0.259, 0.9176], ["Al", "3a", 0, 0, 0], ["Al", "9e", 0.5, 0, 0], ["H", "18f", 0.0228, 0.8891, 0.5577], ["H", "18f", 0.043, 0.931, 0.745], ["P", "18f", 0.0188, 0.1516, 0.1796], ["P", "18f", 0.0491, 0.8073, 0.5511], ["O", "18f", 0.0281, 0.5274, 0.2843], ["O", "18f", 0.0411, 0.2889, 0.406], ["O", "18f", 0.0475, 0.8102, 0.8579], ["O", "18f", 0.0559, 0.116, 0.0848], ["O", "18f", 0.061, 0.7943, 0.4314], ["O", "18f", 0.1105, 0.5552, 0.9094]]}}, "notes_on_the_results": {"notes": ["Through its 10 O, Ba shares edges with 5 Ba, 2 Al and 3 P, and corners with 1 Al and 4 P. Through its 6 O, Al1 shares corners with 6 Ba and 6 P. Through its 6 O, Al2 shares edges with 4 Ba, and corners with 6 P. Through its 1 H and 3 O, P1 shares an edge with 1 Ba, and corners with 3 Ba and 2 Al. Through its 1 H and 3 O, P2 shares edges with 2 Ba, and corners with 1 Ba and 2 Al.", "The relaxed crystal is itself among the listed phases, and the Materials Project or the COD lists a sample in its space group.", "No moments survive from a start with parallel spins.", "The band gap is indirect, from the zone-boundary point k = (0, 1, 0.5) to Γ. The least direct gap lies at Γ. Here k is in the reciprocal axes of the conventional cell."]}, "run_times": {"relaxation_and_ground_state": ["The learned potential PET-MAD, first guess at the structure, which DFT may not use (70 atoms): 34 s on 4 vCPUs (AMD EPYC).", "r²SCAN single point, 2 runs (70 atoms): 18 s (3×3×3 k-mesh, spin-polarised) and 19 s (54 k-points) on 16 vCPUs (AMD EPYC).", "r²SCAN relaxation (70 atoms, 3×3×3 k-mesh, 5 steps): 21 s on 16 vCPUs (AMD EPYC).", "r²SCAN single point with band energies, 2 runs (70 atoms, 3×3×3 k-mesh): 26 s (bands at 25 k-points) and 34 s (bands at 26 k-points) on 16 vCPUs (AMD EPYC).", "Together these used 34 vCPU-minutes."]}}